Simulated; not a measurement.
{"material": "amorphous Ta₅₀Ti₅₀ oxide", "nominal_atomic_percent": {"O": 69.23, "Ta": 15.38, "Ti": 15.38}, "how_its_cells_were_made": "The learned potential PET-MAD-S 1.6 cooled 6 melts of about 104 atoms (starting temperature 3900 to 4200 K) at 86 to 93 K/ps, with its pressure corrected to DFT's, to 45% of their starting temperature, and then to 300 K in a few ps. VASP, in r²SCAN+rVV10 without spin, then relaxed each glass's atoms and volume at 0 K. Springs kept the hot anions from pairing. So fast a quench leaves more disorder than a real glass has, and the composition may really crystallise or unmix.", "cell": "Number 4 of 6. One cell's values scatter about the glass's.", "atoms_in_the_cell": {"O": 72, "Ta": 16, "Ti": 16}, "structure": {"method": "A learned potential's quench, last relaxed in r²SCAN+rVV10 by our DFT code.", "cubic_cell_side_angstrom": 10.777, "positions_angstrom": {"O": [[2.28, 2.75, 2.08], [8.4, 0.13, 9.12], [4.72, 9.65, 10.31], [2.5, 3.81, 4.6], [6.02, 4.89, 4.85], [0.7, 3.72, 10.75], [4.08, 0.73, 2.85], [10.74, 10.24, 5.25], [3.47, 4.25, 10.65], [10.45, 1.77, 1.74], [8.24, 3.36, 4.02], [4.89, 5.19, 7.33], [2.57, 5.51, 8.58], [6.4, 3.99, 1.25], [8.34, 9.08, 4.21], [2.47, 0.39, 0.62], [1.8, 6.32, 0.4], [6.5, 8.26, 9.23], [9.27, 8.62, 9.94], [0.02, 4.78, 7.54], [9.81, 6.62, 1.21], [8.7, 6.43, 8.49], [5.84, 7.75, 4.23], [5.32, 8.14, 6.74], [0.85, 1.73, 7.08], [9.69, 5.86, 4.82], [9.25, 1.1, 6.87], [6.88, 6.38, 0.33], [1.06, 5.23, 2.54], [4.82, 9.24, 1.86], [0.92, 8.92, 0.88], [9.44, 0.98, 3.94], [1.88, 1.22, 4.85], [6.99, 2.27, 8.74], [3.91, 2.2, 8.64], [8.52, 4.2, 10.16], [5.61, 4.26, 9.69], [2.79, 10.38, 6.57], [5.16, 6.89, 1.85], [9.19, 3.82, 1.67], [2.61, 3.5, 7.11], [9.61, 10.12, 1.74], [10.48, 9.78, 7.97], [5.32, 1.56, 0.29], [6.92, 1.76, 5.96], [8.16, 4.3, 6.68], [3.72, 4.94, 2.23], [4.82, 2.85, 3.76], [1.04, 7.76, 8.94], [9.84, 7.76, 6.67], [3.32, 8.48, 8.51], [1.52, 8.44, 6.03], [10.5, 0.72, 10.37], [0.06, 8.09, 3.55], [7.82, 5.78, 2.94], [4.42, 6.8, 10.27], [7.24, 9.34, 0.8], [1.78, 0.23, 8.66], [1.38, 5.87, 5.36], [1.12, 10.47, 2.99], [5.92, 10.27, 4.91], [2.48, 7.31, 2.8], [9.85, 2.63, 8.86], [3.45, 9.32, 4.12], [10.71, 3.2, 5.16], [5.63, 0.0, 7.88], [4.2, 1.57, 5.83], [3.85, 6.53, 4.74], [6.95, 1.27, 3.0], [7.75, 9.45, 7.02], [7.33, 6.78, 5.88], [8.09, 1.78, 0.61]], "Ta": [[8.6, 2.15, 2.65], [5.84, 8.17, 0.37], [5.78, 1.36, 4.55], [5.07, 5.24, 0.74], [1.92, 10.03, 4.81], [9.06, 4.64, 8.23], [5.42, 6.34, 5.89], [2.89, 1.5, 7.2], [2.59, 5.49, 3.73], [9.87, 2.74, 0.03], [0.74, 7.29, 1.71], [7.94, 5.1, 4.77], [4.25, 0.17, 1.02], [3.93, 4.16, 8.62], [1.59, 9.2, 7.85], [7.34, 0.8, 7.63]], "Ti": [[2.58, 6.96, 9.58], [8.88, 8.32, 8.11], [6.59, 2.75, 10.51], [8.74, 10.05, 10.77], [10.55, 0.82, 8.44], [10.48, 1.41, 5.52], [3.13, 2.25, 3.63], [5.16, 9.07, 8.35], [8.32, 5.51, 1.25], [1.08, 4.17, 6.16], [0.72, 0.09, 1.29], [4.34, 7.99, 3.24], [10.77, 7.2, 5.28], [6.92, 8.83, 5.37], [9.8, 9.83, 3.58], [2.0, 4.26, 1.1]]}}, "density": {"method": "The volume that VASP's r²SCAN+rVV10 gave after the learned potential's quench.", "known_error": "It was 4% from the measured density (root mean square) in 45 oxide glasses and dense films.", "g_per_cm3": 6.38}, "thermal_conductivity": {"method": "Calculated by the harmonic theory of Allen and Feldman, in r²SCAN+rVV10 without spin, by our plane-wave PAW DFT code. That relaxed the cell's atoms again at its volume, to 0.003 eV/Å, and found its force constants by perturbation theory, at 500 eV and Γ. They were interpolated to 4×4×4 wavevectors, with the long-ranged forces of the Born charges. A mode's diffusivity sums its couplings to the others by the heat flux, and we gave that sum's delta function a Gaussian's standard deviation of 1.2 meV, which is four spacings of the lower half of the modes. The modes have Bose–Einstein statistics, and the structure is frozen at every temperature. Anharmonicity, the long free paths of sound waves, any electrons' heat and a film's interfaces are left out.", "known_error": "It usually reads low, and it failed its check on films. For about 55 bulk oxide glasses at room temperature, it gave a median 0.8 of the measured value, and 0.65 to 1.1 for eight in ten. About a quarter of those were measured as diffusivities, which we multiplied by our own heat capacities. For 19 oxide and nitride films the median was 0.8 too, but that range was 0.5 to 1.6, and it predicted the changes between one laboratory's films no better than assuming none. In–Zn and In–Ga–Zn oxides read 0.45 to 0.75, and no oxide of Hf or Zr could be checked. Other temperatures are nearly unchecked, and the cold values can be much lower still, as Si₃N₄'s was at 100 K.", "at_300_k_w_per_m_k": 0.863, "along_x_y_and_z_at_300_k_w_per_m_k": [0.854, 0.873, 0.864], "by_temperature_w_per_m_k": {"100 K": 0.392, "150 K": 0.565, "200 K": 0.695, "250 K": 0.792, "300 K": 0.863, "400 K": 0.956, "500 K": 1.01, "600 K": 1.04}}, "dielectric_response": {"method": "Perturbation theory in r²SCAN+rVV10 by our DFT code, on a shifted 2×2×2 mesh, with the ions' part from the harmonic modes at Γ. One soft mode can dominate that part in a cell.", "known_error": "These weren't themselves checked against measurements. In 356 oxide cells both constants were a median 2% above those of a method in VASP, whose static constant erred by about 25% against measured oxides. That one was 1.6 to 1.8 times too high for five of nine films with much La or Zr, and only 0.4 to 0.6 of the four highest measured constants, those of Nb₂O₅, SrTa₂O₆, LaLuO₃ and a bismuth borate.", "electronic_dielectric_constant": 5.18, "static_dielectric_constant": 26.2, "mean_born_charges_e": {"O": -2.64, "Ta": 6.46, "Ti": 5.45}}, "run_times": ["r²SCAN+rVV10 relaxation, perturbation theory with a field and Allen–Feldman sums in our DFT code (104 atoms): 510 s on 16 vCPUs (AMD EPYC)."]}